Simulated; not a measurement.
{"material": "amorphous BTmO₃ on GaN", "family": "amorphous insulators on GaN and silicon carbide", "design": {"channel": "GaN", "host": "B", "guest": "Tm", "share": 0.5, "nitrogen": 0}, "what": "one cell of amorphous BTmO₃", "formula": "Tm22B22O66", "method": "Quenched from the melt with the learned potential PET-MAD, which also gave the vibrations, and relaxed with its cell in r²SCAN (our DFT code). The gap with vibrations is from one snapshot, so its difference from the gap at rest is noisy. A gap is at Γ. It passes over one filled level for every 20 anions, and up to as many empty ones that are spread over fewer than ten atoms. The optical permittivity is from r²SCAN in VASP.", "check_against_measurements": {"summary": "Barriers for holes were compared with 18 photoemission values from three groups, mostly of simple oxides on GaN. A change of insulator within one group's values was 0.63 eV off, against 1.03 eV for predicting no change, but among the metal oxides alone it was hardly better than predicting no change. Barriers for electrons failed the same check (1.6 eV off, no better than no change), and oxynitrides, the interface's own dipole and the other properties are unchecked.", "properties": {"barrier for holes": {"bar": "missed, with an error in a change of 0.63 eV, where 0.5 was allowed and predicting no change gives 1.03", "least_change_taken_as_resolved": "0.65 eV"}}, "failed": {"barrier for electrons": "an error in a change of 1.63 eV, against a bar of 0.50 and 1.60 for predicting no change"}}, "known_limit": "Against 12 measured cases on GaN and SiC, ten of this method's conduction edges were within about 0.8 eV, as often high as low. MgO's was about 3 eV too low, and that of an oxide of Al and Ti 1.5 eV too high. So a change in the barrier for electrons between insulators was no better than predicting none. Where our DFT code holds a lanthanide's 4f shell in the core, it uses pslibrary's PAW files with an added f projector. That projector was set by agreement with VASP, so a repeat in VASP isn't wholly independent.", "caveats": ["The learned potential treated Tm as Lu. DFT has Tm with its 4f shell in the core, so the edges leave out any 4f levels.", "By our own rule, a cell is partly crystallised if its cations' strongest Bragg peak is over half a perfect crystal's. Glassy ones have 0.15 to 0.4 of it, and some lie between.", "The hybrid's gaps of these glasses can miss those of real films by about 2 eV either way. Silica's is 9.9 eV against a measured 8.9 (Afanas'ev and Stesmans, 2000), and MgO's barriers on GaN are 2.3 eV for holes and 0.1 for electrons, against a measured 1.2 and 2.8 (Supardan and colleagues, 2019)."], "quench_ps": 14.7, "partly_crystallised": false, "density_g_cm3": 5.79, "optical_permittivity_zz": 2.938, "gap_ev": {"r2scan": 5.013, "hse06": 6.105, "dielectric_dependent_pbe0": 7.714, "dielectric_dependent_pbe0_with_vibrations": 7.439}, "cations": {"B": {"anions_around": 3.045, "median_bond_angstrom": 1.372}, "Tm": {"anions_around": 6.636, "median_bond_angstrom": 2.262}}, "largest_force_left_ev_angstrom": 0.034, "structure_from_learned_potential": {"lattice_angstrom": [[11.271, 0.0, 0.0], [0.0, 11.271, 0.0], [0.0, 0.0, 11.271]], "sites_fractional": [["B", 0.6491, 0.3784, 0.1738], ["O", 0.7657, 0.8153, 0.3366], ["O", 0.392, 0.7625, 0.844], ["B", 0.1288, 0.5514, 0.2247], ["O", 0.5716, 0.0833, 0.0743], ["O", 0.7903, 0.0562, 0.1758], ["O", 0.2662, 0.1402, 0.4537], ["Tm", 0.4799, 0.8756, 0.712], ["O", 0.7562, 0.3228, 0.1698], ["O", 0.6208, 0.8391, 0.8752], ["O", 0.2705, 0.3623, 0.7991], ["O", 0.663, 0.5308, 0.7815], ["O", 0.1235, 0.8274, 0.4032], ["O", 0.7842, 0.675, 0.9539], ["Tm", 0.801, 0.8524, 0.0312], ["B", 0.3921, 0.3607, 0.7892], ["Tm", 0.8992, 0.1666, 0.2924], ["O", 0.6472, 0.0248, 0.4302], ["B", 0.1211, 0.8545, 0.5219], ["Tm", 0.635, 0.1982, 0.7225], ["O", 0.1818, 0.7191, 0.8596], ["B", 0.0098, 0.2262, 0.0205], ["B", 0.2985, 0.693, 0.8768], ["O", 0.1149, 0.0115, 0.9348], ["Tm", 0.1079, 0.8386, 0.0012], ["O", 0.3835, 0.4139, 0.0247], ["O", 0.9597, 0.8467, 0.1202], ["O", 0.1381, 0.2015, 0.6067], ["O", 0.4496, 0.2534, 0.7797], ["Tm", 0.7297, 0.7136, 0.7622], ["Tm", 0.1803, 0.6391, 0.44], ["O", 0.4986, 0.2046, 0.5443], ["O", 0.0965, 0.5063, 0.1164], ["O", 0.7416, 0.0908, 0.5994], ["B", 0.451, 0.7724, 0.3391], ["B", 0.4216, 0.5386, 0.0111], ["O", 0.0959, 0.5476, 0.5763], ["Tm", 0.7032, 0.6438, 0.2998], ["O", 0.916, 0.9801, 0.405], ["O", 0.955, 0.0174, 0.7934], ["O", 0.9305, 0.3508, 0.3483], ["Tm", 0.7668, 0.8875, 0.5213], ["B", 0.4535, 0.3235, 0.0657], ["O", 0.0553, 0.1278, 0.426], ["O", 0.845, 0.863, 0.6992], ["B", 0.7142, 0.1133, 0.4843], ["B", 0.4848, 0.1329, 0.1414], ["Tm", 0.3257, 0.1804, 0.649], ["Tm", 0.8386, 0.4304, 0.8052], ["O", 0.3882, 0.0012, 0.6156], ["B", 0.012, 0.0545, 0.8956], ["O", 0.4818, 0.8839, 0.3585], ["O", 0.3371, 0.7402, 0.3], ["Tm", 0.1715, 0.4507, 0.9473], ["B", 0.8582, 0.635, 0.539], ["B", 0.6462, 0.9613, 0.866], ["O", 0.7592, 0.2038, 0.4187], ["B", 0.8182, 0.5869, 0.03], ["O", 0.5265, 0.6786, 0.352], ["O", 0.3176, 0.5916, 0.9459], ["O", 0.0467, 0.5016, 0.8121], ["O", 0.9141, 0.7349, 0.5028], ["O", 0.2323, 0.5237, 0.2794], ["O", 0.7417, 0.003, 0.9245], ["O", 0.1772, 0.767, 0.1651], ["O", 0.9455, 0.134, 0.9655], ["O", 0.3465, 0.5544, 0.4805], ["O", 0.5322, 0.5613, 0.9426], ["O", 0.4058, 0.218, 0.0948], ["O", 0.6134, 0.4615, 0.2531], ["O", 0.9177, 0.3547, 0.6509], ["O", 0.3003, 0.3677, 0.5765], ["Tm", 0.4354, 0.0523, 0.4338], ["O", 0.3663, 0.8417, 0.1118], ["Tm", 0.0496, 0.6711, 0.7155], ["Tm", 0.9651, 0.7932, 0.301], ["Tm", 0.4247, 0.5284, 0.2963], ["O", 0.8578, 0.4792, 0.9929], ["O", 0.4771, 0.4002, 0.4615], ["Tm", 0.8208, 0.3741, 0.4962], ["Tm", 0.9262, 0.4343, 0.1821], ["O", 0.6447, 0.3452, 0.583], ["O", 0.738, 0.2748, 0.8561], ["O", 0.7928, 0.5662, 0.4604], ["O", 0.0823, 0.2914, 0.9558], ["O", 0.6257, 0.7958, 0.624], ["O", 0.4808, 0.1045, 0.2576], ["O", 0.5746, 0.3392, 0.0805], ["B", 0.9217, 0.902, 0.7833], ["B", 0.0119, 0.0192, 0.4646], ["O", 0.0401, 0.6055, 0.2944], ["O", 0.8602, 0.6079, 0.6622], ["Tm", 0.7396, 0.1748, 0.0271], ["O", 0.1675, 0.7764, 0.6], ["B", 0.1564, 0.1606, 0.4949], ["O", 0.4407, 0.599, 0.1193], ["B", 0.5545, 0.5141, 0.831], ["B", 0.5427, 0.3173, 0.5268], ["Tm", 0.6359, 0.9679, 0.2414], ["B", 0.2918, 0.7858, 0.1882], ["O", 0.6439, 0.8124, 0.1296], ["O", 0.0689, 0.9611, 0.5552], ["O", 0.5739, 0.0242, 0.7935], ["O", 0.8193, 0.6054, 0.1533], ["B", 0.3684, 0.442, 0.5155], ["O", 0.9772, 0.2501, 0.1345], ["O", 0.9584, 0.816, 0.8646], ["Tm", 0.5037, 0.7557, 0.0213], ["Tm", 0.1087, 0.3865, 0.6647], ["O", 0.461, 0.4615, 0.7746]]}, "structure_after_r2scan": {"lattice_angstrom": [[11.201, 0.24, 0.031], [0.24, 11.359, 0.08], [0.031, 0.08, 11.3]], "sites_fractional": [["B", 0.655, 0.3779, 0.1793], ["O", 0.7699, 0.8216, 0.3304], ["O", 0.3879, 0.7629, 0.8452], ["B", 0.1311, 0.5525, 0.2293], ["O", 0.5703, 0.077, 0.0714], ["O", 0.7888, 0.0692, 0.1848], ["O", 0.2701, 0.1439, 0.4527], ["Tm", 0.4796, 0.8814, 0.7184], ["O", 0.7633, 0.3202, 0.1718], ["O", 0.6243, 0.8288, 0.8777], ["O", 0.2687, 0.3591, 0.7975], ["O", 0.6526, 0.528, 0.7709], ["O", 0.128, 0.8318, 0.4144], ["O", 0.8032, 0.6402, 0.92], ["Tm", 0.8038, 0.8094, 0.0189], ["B", 0.3909, 0.3599, 0.7882], ["Tm", 0.8974, 0.171, 0.2944], ["O", 0.6515, 0.0293, 0.4224], ["B", 0.1203, 0.8567, 0.5324], ["Tm", 0.6371, 0.1919, 0.7223], ["O", 0.1768, 0.7216, 0.8616], ["B", 0.0156, 0.2284, 0.0238], ["B", 0.2948, 0.6944, 0.8783], ["O", 0.1002, 0.0118, 0.9399], ["Tm", 0.1076, 0.8413, 0.0063], ["O", 0.3851, 0.4156, 0.0256], ["O", 0.95, 0.842, 0.1164], ["O", 0.1381, 0.2073, 0.6029], ["O", 0.4537, 0.2544, 0.7756], ["Tm", 0.7208, 0.7048, 0.7473], ["Tm", 0.1771, 0.641, 0.4464], ["O", 0.5019, 0.2059, 0.5416], ["O", 0.1021, 0.5062, 0.1217], ["O", 0.7416, 0.0831, 0.5951], ["B", 0.4538, 0.777, 0.3347], ["B", 0.4216, 0.5379, 0.0122], ["O", 0.0922, 0.5521, 0.5808], ["Tm", 0.7066, 0.6564, 0.2806], ["O", 0.9209, 0.9841, 0.4055], ["O", 0.9368, 0.0186, 0.8017], ["O", 0.9303, 0.3512, 0.3528], ["Tm", 0.7716, 0.8911, 0.5201], ["B", 0.4536, 0.3231, 0.0704], ["O", 0.0587, 0.1275, 0.4266], ["O", 0.8478, 0.8554, 0.7034], ["B", 0.7143, 0.1147, 0.4809], ["B", 0.4839, 0.1316, 0.1383], ["Tm", 0.3279, 0.1875, 0.6461], ["Tm", 0.8302, 0.4259, 0.8064], ["O", 0.3954, 0.009, 0.6168], ["B", 0.9971, 0.0591, 0.8993], ["O", 0.4827, 0.8877, 0.3492], ["O", 0.3394, 0.7466, 0.2979], ["Tm", 0.1724, 0.4481, 0.9485], ["B", 0.8601, 0.6381, 0.5264], ["B", 0.6513, 0.9511, 0.876], ["O", 0.7572, 0.2097, 0.4237], ["B", 0.8287, 0.5643, 0.0132], ["O", 0.5312, 0.6818, 0.3505], ["O", 0.3156, 0.5934, 0.9486], ["O", 0.0447, 0.5023, 0.814], ["O", 0.9171, 0.7381, 0.4973], ["O", 0.2374, 0.5298, 0.2838], ["O", 0.7428, 0.9831, 0.9433], ["O", 0.1615, 0.7893, 0.1878], ["O", 0.9391, 0.1511, 0.963], ["O", 0.3495, 0.5611, 0.4856], ["O", 0.5313, 0.558, 0.9402], ["O", 0.4048, 0.2183, 0.0892], ["O", 0.6239, 0.468, 0.2527], ["O", 0.9141, 0.3584, 0.6521], ["O", 0.2998, 0.3731, 0.5737], ["Tm", 0.4433, 0.0548, 0.4314], ["O", 0.344, 0.836, 0.1003], ["Tm", 0.0393, 0.6736, 0.721], ["Tm", 0.976, 0.8046, 0.2999], ["Tm", 0.4309, 0.5337, 0.3004], ["O", 0.8671, 0.4515, 0.9952], ["O", 0.4777, 0.4008, 0.458], ["Tm", 0.8158, 0.3817, 0.4964], ["Tm", 0.933, 0.4307, 0.1861], ["O", 0.6422, 0.3448, 0.5863], ["O", 0.7306, 0.2732, 0.8551], ["O", 0.7991, 0.5743, 0.4445], ["O", 0.0953, 0.286, 0.9615], ["O", 0.6235, 0.8068, 0.6192], ["O", 0.4818, 0.1069, 0.255], ["O", 0.5737, 0.3325, 0.0969], ["B", 0.9147, 0.9017, 0.791], ["B", 0.0145, 0.0224, 0.4677], ["O", 0.0401, 0.6096, 0.2958], ["O", 0.8545, 0.6073, 0.6481], ["Tm", 0.7377, 0.1705, 0.0292], ["O", 0.1614, 0.7745, 0.611], ["B", 0.158, 0.163, 0.493], ["O", 0.4423, 0.5965, 0.1194], ["B", 0.5473, 0.5123, 0.8274], ["B", 0.5438, 0.3169, 0.5261], ["Tm", 0.6457, 0.9647, 0.2361], ["B", 0.2807, 0.7941, 0.1943], ["O", 0.6418, 0.7957, 0.1306], ["O", 0.0667, 0.9646, 0.5629], ["O", 0.5828, 0.0198, 0.8013], ["O", 0.8223, 0.6055, 0.1287], ["B", 0.3689, 0.4462, 0.5149], ["O", 0.9899, 0.2471, 0.1404], ["O", 0.9567, 0.8185, 0.8739], ["Tm", 0.4958, 0.7521, 0.0214], ["Tm", 0.1058, 0.3903, 0.6653], ["O", 0.4516, 0.4625, 0.7772]]}, "run_times": ["r²SCAN and HSE06 on the channel's crystal in our DFT code (4 atoms): 11 s on 16 vCPUs (Intel Xeon).", "melt, quench and vibrations of the glass with PET-MAD, 6 runs (110 atoms): 1,447 to 2,064 s each on 4 vCPUs (AMD EPYC, Intel Xeon).", "r²SCAN relaxation of the glass in our DFT code, 6 runs (110 atoms): 179 to 534 s each on 16 vCPUs (AMD EPYC).", "levels of the glass in our DFT code, once with HSE06 and twice with dielectric-dependent PBE0, 6 runs (110 atoms): 210 to 608 s each on 16 vCPUs (AMD EPYC, Intel Xeon).", "melt and quench of the insulator on the channel with PET-MAD, 10 runs (297 atoms): 772 to 1,518 s each on 16 vCPUs (AMD EPYC, Intel Xeon).", "r²SCAN relaxation of the stack in our DFT code, 10 runs (387 atoms): 386 to 984 s each on 16 vCPUs (AMD EPYC, Intel Xeon)."]}